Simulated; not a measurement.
{"formula": "Zr3RhPt2Al3", "space_group": "P-62m", "property": "electron–phonon coupling and superconductivity", "method": {"name": "An attempt at harmonic phonons and their coupling to the electrons by linear response in PBEsol, with spin–orbit coupling", "program": "dft", "known_error": "In our tests on 11 heavy superconductors it gave 0.4 to 3.4 times the measured transition temperatures, and typically 0.8 times."}, "notes": ["The second relaxation has no spin–orbit coupling.", "It's in PBEsol since we don't run r²SCAN's linear response with spin–orbit coupling."], "values": {"electron_phonon_coupling_lambda": null, "superconducting_temperature_K": null}, "structure": {"cell": {"a": 7.042, "c": 3.685}, "sites": [["Zr", "3f", 0.4061, 0, 0], ["Rh", "1a", 0, 0, 0], ["Pt", "2d", "1/3", "2/3", 0.5], ["Al", "3g", 0.7501, 0, 0.5]], "relaxed_in": "r²SCAN", "starting_structure": "a calculated one from the Open Quantum Materials Database"}, "ground_state": {"method": "r²SCAN", "program": "dft", "energy_above_hull_meV_per_atom": 0, "magnetic_order": "none"}, "notes_on_the_results": {"notes": ["No value is given. In PBEsol it has an imaginary harmonic phonon, of 7.6i meV at q = (0.5, 0, 0.5) in the reciprocal axes of the cell that is given. The crystal may distort, or be held by its atoms' own motion, or the functional may be wrong. In that phonon, Al has 52% of the atoms' mean square displacement and Rh 43%. That displacement is 54% in the plane of a and b and 46% along c. Of the mean square motion between Al and its nearest neighbours (Rh and Pt), 10% is along the bonds and the rest across them. For the linear response, the crystal was first relaxed again in PBEsol, where its volume is 1.9% smaller and its cell's proportions change by 2%."]}, "run_times": {"this_property": ["PBEsol single point, 2 runs (9 atoms): 7 s (96 k-points) and 13 s (686 k-points) on 4 vCPUs (Intel Xeon).", "PBEsol relaxation (9 atoms, 270 k-points, 5 steps): 45 s on 4 vCPUs (Intel Xeon).", "PBEsol+SOC DFPT electron–phonon coupling with its ground state, Boltzmann resistivity and Eliashberg equations, stopped early after an imaginary phonon (9 atoms, 128 k-points, 16-point q-mesh): 6.9 min on 60 vCPUs (Intel Xeon).", "Together these used 6.9 vCPU-hours."]}}